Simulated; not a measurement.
{"formula": "CuAsF6", "space_group": "Fm-3m", "property": "magnetic ground state among collinear orders", "method": {"name": "r²SCAN", "program": "dft", "known_error": "On oxides and halides that come out as metals without a U in our tests, it told rightly whether a magnet has a net moment or is an antiferromagnet in 25 of 44, and gave moments to 32 of 38 that have no magnetic order. Its competing phases and elements may have used one too. Put on one zero, their energies agreed within 0.13 meV per atom in nine of ten, but about one magnetic run in fifty ended in another state."}, "notes": ["r²SCAN puts Cu's and Ag's filled d levels too high, so such a compound's gap is typically 1 to 2 eV too narrow, and can close."], "structure": {"cell": {"a": 7.781}, "sites": [["Cu", "4a", 0, 0, 0], ["As", "4b", 0.5, 0.5, 0.5], ["F", "24e", 0.2717, 0, 0]], "relaxed_in": "r²SCAN", "starting_structure": "a calculated one from the Alexandria database"}, "values": {"magnetic_order": "none", "kind_of_order_is_decided_in_this_method": true, "net_moment_μB_per_formula_unit": 0.0}, "ground_state": {"method": "r²SCAN", "program": "dft", "energy_above_hull_meV_per_atom": 104}, "notes_on_the_results": {"notes": ["No lower state came from starting with parallel spins."]}}